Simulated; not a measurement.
{"formula": "Y3CSe2", "space_group": "Immm", "property": "orbital make-up of the electronic states", "method": {"name": "r²SCAN, with Löwdin's projections of the states", "program": "our DFT code", "known_error": "In our tests on 61 crystals, our DFT code and VASP agreed within 0.05 eV on a centre and 1 point on a share nine times in ten, but another choice of orbitals often changes a share by 10 to 60% of itself, and typically moves a centre by 0.1 eV, or by 0.3 for an early metal's d and 0.7 for a metal's p."}, "notes": ["Our DFT code projects the states on free atoms' orbitals, made orthogonal by Löwdin's method, and our own script averages over energy, so counts and shares are approximate.", "A shell's centre is the mean energy of the middle 80% of its filled states, over all its element's atoms, and its marks are the means around their 10% and 90% points. Its count includes its share of the bonds, so a formally empty shell has one too.", "Energies are from the Fermi level, and states are counted down to −17 eV. A shell may have gaps between its marks, so its centre is a mean and needn't be a level. Weight in a distant band can pull a mark far out, and the centre too.", "Densities of states are of both spins, and are converged to about 5%, except beside narrow peaks and in dips. Those at the Fermi level are averaged over about 0.1 eV, so beside a steep edge they take in its tail.", "The rest of the states lies in shells that aren't named, such as most elements' outer s, or in no orbital, as between the atoms. Most metals' empty p shells aren't projected on, so their neighbours' counts and shares take in part of that weight.", "The d shell of Y is wide enough to take in part of the neighbours' states, so its weight in the filled states and at the Fermi level can be too high.", "These states are calculated without spin–orbit coupling, which would split Se 4p."], "structure": {"cell": {"a": 3.799, "b": 5.564, "c": 12.211}, "sites": [["Y", "2a", 0, 0, 0], ["Y", "4i", 0, 0, 0.3656], ["C", "2d", 0.5, 0, 0.5], ["Se", "4j", 0.5, 0, 0.175]], "relaxed_in": "r²SCAN", "starting_structure": "a calculated one from the Alexandria database"}, "values": {"filled_shells": {"Y 4d": {"electrons_per_atom": 2.0, "centre_eV": null, "lower_mark_eV": null, "upper_mark_eV": -0.8}, "C 2p": {"electrons_per_atom": 3.4, "centre_eV": -2.19, "lower_mark_eV": -2.9, "upper_mark_eV": -1.7}, "Se 4p": {"electrons_per_atom": 4.6, "centre_eV": -4.72, "lower_mark_eV": -5.9, "upper_mark_eV": -3.4}}, "states_at_the_fermi_level_per_eV_per_atom": 0.28, "mean_states_per_eV_per_atom_in_ranges_from_the_fermi_level": {"−1.5 to 0 eV": 0.12, "−0.3 to 0 eV": 0.25, "0 to 0.3 eV": 0.31, "0 to 1.5 eV": 0.4}, "shares_at_the_fermi_level_percent": {"Y 4d": 84, "Se 4p": 7, "C 2p": 5, "the rest": 4}, "states_at_the_fermi_level_per_eV_per_atom_of_its_element": {"Y 4d": 0.47, "C 2p": 0.08, "Se 4p": 0.055}}, "ground_state": {"method": "r²SCAN", "program": "our DFT code", "energy_above_hull_meV_per_atom": 47, "magnetic_order": "none"}, "notes_on_the_results": {"notes": ["Part of Y 4d lies far down, among the s bands, which pull its lower mark down to −10.3 eV, and can pull its centre too, which comes out at −3.70 eV, so neither is given as a value.", "Within 1.5 eV of the Fermi level the density of states, per eV and atom and averaged over about 0.1 eV, is highest (0.51) at +1.05 eV. Within 1.5 eV of the Fermi level it is lowest (0.017) at −1.25 eV.", "The remaining notes are on the crystal's structure and ground state.", "The crystal lies 47 meV per atom above another structure of this formula, one built by analogy with a form of Nd₃CSe₂, in space group Fddd."]}, "run_times": {"this_property": ["Our DFT code, r²SCAN single point with density of states (6 atoms, 10×10×10 k-mesh, 18×18×18 k-mesh for the density of states): 26 s on 16 vCPUs (AMD EPYC)."]}}